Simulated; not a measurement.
{"formula": "Al8SbAs7", "space_group": "F-43m", "property": "core-level shift in X-ray photoemission", "of": {"line": "Sb 3d", "reference": "antimony, in space group 166"}, "method": {"name": "r²SCAN without spin–orbit coupling, with a core electron taken out of one atom in a supercell of 64 atoms, and the valence electrons relaxed (ΔSCF). Our own script subtracts the reference crystal's result", "program": "VASP 6.6.1, with our DFT code and pydefect 0.10.1 for a charged supercell's images", "known_error": "In our tests on 31 lines of mostly covalent crystals with a gap and no oxygen or halogen, it missed the measured shifts by 0.3 eV on average, usually too high, and by about 0.9 in diamond, AlN and ZnS, while in ionic oxides most shifts were about 1 eV too high."}, "notes": ["The hole leaves the supercell charged. The screening part includes a correction of +0.21 eV for its periodic images, with the electrons' permittivity of 8.5 that our DFT code gives in r²SCAN.", "Counted from the valence band's top, as the known error's measurements of such crystals are too, a shift tells as much of that top as of the atom's charge. Counted from the Fermi level, as most spectra are, the line would lie higher by up to that top's real distance from the conduction band. The top is r²SCAN's, whose error differs between kinds of state, so a small shift between two crystals with unlike tops may be the functional's.", "If the valence band's top is mainly of the p states of Sb, spin–orbit coupling would raise it, and the shift with it, by tenths of an eV.", "A positive shift is a higher binding energy than the reference's. The initial-state part is from the level's depth in the ground state, and the screening part is positive where the hole is screened less well than in the reference. Satellites, vibrations and surfaces are left out.", "The level's depth is from the crystal's own cell, and the screening part from two runs of the supercell with the same settings, with the hole and without. There the hole's atom is a species of its own, and the others may have softer PAW files.", "The reference was calculated at its measured structure.", "The remaining notes are on the crystal's structure and ground state.", "The gap in r²SCAN is typically 20 to 30% too narrow, by our tests.", "With spin–orbit coupling a gap in r²SCAN is usually too narrow, so it needn't be nearer the real one than the gap without."], "structure": {"cell": {"a": 11.485}, "sites": [["Al", "16e", 0.13, 0.13, 0.13], ["Al", "16e", 0.6246, 0.6246, 0.6246], ["Sb", "4a", 0, 0, 0], ["As", "4b", 0.5, 0.5, 0.5], ["As", "24g", 0.5004, 0.25, 0.25]], "relaxed_in": "r²SCAN", "starting_structure": "an ordered model of a disordered alloy, made by putting other elements into a structure from the Materials Project or the Crystallography Open Database and relaxing it with the learned potential PET-OMat"}, "values": {"binding_energy_from_the_valence_band_top_eV": 526.86, "binding_energy_shift_eV": -1.34, "initial_state_part_eV": -2.04, "screening_part_eV": 0.7, "counted_from": "the valence band's top", "reference_counted_from": "the Fermi level"}, "ground_state": {"method": "r²SCAN", "program": "our DFT code", "energy_above_hull_meV_per_atom": 20, "magnetic_order": "none"}, "run_times": {"this_property": ["Our DFT code, r²SCAN DFPT permittivity and Born charges with their ground state (16 atoms, 4×4×4 k-mesh, 4×4×4 k-mesh for the density and further k-points of its own for the field's response): 19 s on 16 vCPUs (AMD EPYC).", "pydefect, image-charge correction: 1 s on 4 vCPUs (AMD EPYC).", "Its runs, timed or not, include those on its reference."]}}